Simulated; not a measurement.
{"formula": "KAgReCl6", "space_group": "P-31c", "property": "effective masses", "method": {"name": "r²SCAN+rVV10 without spin–orbit coupling or phonons, as the bare bands' conductivity masses, averaged over each edge's carriers at 300 K", "program": "The DFT code and BoltzTraP2 26.3.1"}, "notes": ["A carrier's mass is the harmonic mean over directions.", "The distance to the next band is the least at one k-point, among the states within 0.1 eV of the edge.", "The masses are averaged over magnetic domains.", "Spin–orbit coupling on its heavy atoms can change the masses markedly.", "The moments are held in their order, which a real crystal may have lost at 300 K. Another order, even of nearly the same energy, can halve or double a heavy mass.", "The remaining notes are on the crystal's structure and ground state.", "Without a U, the gap in r²SCAN+rVV10 of a compound with moments on an open d shell can be several times too narrow.", "With spin–orbit coupling a gap in r²SCAN+rVV10 is usually too narrow, so it needn't be nearer the real one than the gap without.", "The magnetic orders were compared without spin–orbit coupling, which is strong on Re, and can change which is lowest.", "r²SCAN+rVV10 can choose the wrong magnetic order, or give one to a crystal that really has none."], "caution": "Some of these results are doubtful; see the notes after them.", "values": {"electron_mass_mₑ": 9.0, "electron_masses_by_direction_mₑ": {"in the ab plane": 6.7, "along c": 29}, "electron_density_of_states_mass_mₑ": 8.4, "effective_density_of_conduction_states_at_300_K_per_cm3": 6.1e+20, "distance_to_the_next_conduction_band_of_its_spin_eV": 0.0, "hole_mass_mₑ": 9.4, "hole_masses_by_direction_mₑ": {"in the ab plane": 6.8, "along c": 39}, "hole_density_of_states_mass_mₑ": 8.0, "effective_density_of_valence_states_at_300_K_per_cm3": 5.7e+20, "distance_to_the_next_valence_band_of_its_spin_eV": 0.0}, "structure": {"cell": {"a": 6.776, "c": 12.465}, "sites": [["K", "2b", 0, 0, 0], ["Ag", "2c", "1/3", "2/3", 0.25], ["Re", "2d", "2/3", "1/3", 0.25], ["Cl", "12i", 0.0418, 0.3905, 0.64]], "relaxed_in": "r²SCAN+rVV10", "starting_structure": "a calculated one from the Alexandria database"}, "ground_state": {"method": "r²SCAN+rVV10", "program": "dft", "energy_above_hull_meV_per_atom": 48, "magnetic_order": "antiferromagnetic"}, "notes_on_the_results": {"notes": ["The magnetic cell is twice as large as the crystal's primitive cell. That folds the bands, so the next band can be the same one, brought from another wavevector.", "A check of the slopes at some points suggests that the interpolation makes the electrons about 10% too heavy.", "The remaining notes are on the crystal's structure and ground state.", "The ground state's band edges weren't searched for again with spin–orbit coupling, so its gap with that may be too wide."], "on_the_method": {"known_error": "We have no test on magnets or on bands as narrow as its electrons' and holes', whose masses depend strongly on the functional, and whose real carriers often hop as small polarons."}}, "run_times": {"this_property": ["r²SCAN+rVV10 single point with band energies, 7 runs (36 atoms, 54 k-points, spin-polarised): from 94 s (bands at 20 k-points) to 7.3 min (bands at 160 k-points) on 16 vCPUs (Intel Xeon), summing to 34 min.", "BoltzTraP2, band interpolation and Boltzmann transport (36 atoms, 32 bands, 131 irreducible k-points): 7 s on 4 vCPUs (Intel Xeon).", "Together these used 9.2 vCPU-hours."]}}